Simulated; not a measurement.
{"formula": "ZnP2S6", "space_group": "C2/c", "property": "point defect", "of": {"defect": "Li on Zn's site"}, "method": {"name": "DD-RSH-CAM supercell at one k-point, with the atoms held where r²SCAN left them after a search in PBEsol, and corrected for its size", "program": "VASP 6.6.1, with our DFT code for the band gap and the permittivities, and pydefect 0.10.1 for the correction", "known_error": "Four deep acceptors' levels were 0.4 to 1.2 eV deeper than measured."}, "notes": ["Charges from +1 to −1 were calculated, in a supercell of 54 atoms whose images lie 11.2 Å apart. There, at one mean-value k-point, away from Γ, VASP relaxed eight defect structures with PBEsol, and then, with r²SCAN, the best at each charge that the defect held. A relaxation stops, often at its first step in the second functional, once it is predicted to gain under 4 meV more in the first or 8 meV in the second, and that gain is counted. One that runs out of steps may have up to 50 meV left. The size correction (after Kumagai and Oba) uses a static permittivity of 7.5 to 10.8 by axis.", "Only the nearest neighbours are listed, so longer bonds may be left out.", "The remaining notes are on the crystal's structure and ground state.", "The gap in r²SCAN is typically 20 to 30% too narrow, by our tests."], "structure": {"cell": {"a": 12.508, "b": 12.54, "c": 5.671, "beta": 116.63}, "sites": [["Zn", "4e", 0, 0.2132, 0.25], ["P", "8f", 0.219, 0.4152, 0.3005], ["S", "8f", 0.1067, 0.0864, 0.5923], ["S", "8f", 0.1299, 0.2854, 0.1034], ["S", "8f", 0.1515, 0.44, 0.5793]], "relaxed_in": "r²SCAN", "starting_structure": "a calculated one from the Alexandria database"}, "values": {"host_band_gap_eV": 3.6, "stable_charges": [0, -1], "further_charges_may_be_stable": true, "transition_levels": [{"charges": "0/-1", "above_valence_band_eV": 0.66, "below_conduction_band_eV": 2.94}]}, "ground_state": {"method": "r²SCAN", "program": "our DFT code", "energy_above_hull_meV_per_atom": 45, "magnetic_order": "none"}, "notes_on_the_results": {"notes": ["VASP then ran DD-RSH-CAM on three of the defect's structures and on the perfect cell, with the atoms held. Those are the states that were stable in r²SCAN or might become so, and the hybrid hasn't tested any other charge. The valence-band top is the perfect cell's highest level, moved by r²SCAN's step from its k-point to the true top, and the gap of 3.6 eV is DD-RSH-CAM's by our DFT code. DD-RSH-CAM's share of exact exchange falls from 100% at short range to 18% at long range, which is the inverse of the crystal's electronic permittivity, and is half way between at 0.4 Å.", "As the Fermi level rises through the gap, the defect's charge goes from 0 to −1. (0/−1) lies 0.66 eV above the valence-band top and 2.94 eV below the conduction-band bottom. No positive state was found to be stable in the gap (but no starting structure put a second hole into the first one's distortion).", "Counting from the valence-band top, the study from r²SCAN's energies, in HSE06's gap of 3.0 eV, has (0/−1) at 0.66 eV. That puts (0/−1) 2.38 eV below HSE06's conduction-band bottom. That study's energy at a charge of 0 isn't plain r²SCAN's, whose self-interaction tends to spread a carrier. The trapped hole's energy is taken from its orbital, as calculated in the same structure without that carrier.", "At a charge of −1, it has 4 S at 2.40 to 2.48 Å, where Zn had 4 S at 2.32 to 2.40 Å. At a charge of 0, with one unpaired electron and 86% of the atoms' spin on two S, it has 4 S at 2.40 to 2.54 Å, where Zn had 4 S at 2.32 to 2.40 Å.", "With self-interaction taken out, the study in r²SCAN traps a hole 0.66 eV from the valence-band top, at a charge of 0. Methods can differ by half an eV or more on such a carrier, even on one structure."]}, "run_times": {"this_property": ["Our DFT code, r²SCAN DFPT permittivity and Born charges with their ground state (18 atoms, 45 k-points, further k-points of its own for the field's response): 20 s on 16 vCPUs (AMD EPYC).", "Our DFT code, RPA@r²SCAN dielectric matrix at one q-point with its ground state (18 atoms, 2 k-points, 1,659 empty bands, 150 eV screening cutoff): 56 s on 16 vCPUs (Intel Xeon).", "Our DFT code, DD-RSH-CAM single point (18 atoms, 24 k-points): 2.6 min on 16 vCPUs (Intel Xeon).", "Our DFT code, DD-RSH-CAM's screened stand-in single point with band energies (18 atoms, 24 k-points, bands at 3 k-points): 3.3 min on 16 vCPUs (Intel Xeon).", "Our DFT code, r²SCAN single point (18 atoms, 24 k-points): 16 s on 4 vCPUs (Intel Xeon).", "Our DFT code, HSE06 single point with band energies (18 atoms, 24 k-points, bands at 3 k-points): 69 s on 16 vCPUs (AMD EPYC).", "Our DFT code, r²SCAN single point with band energies (18 atoms, 45 k-points, bands at 4 k-points): 18 s on 4 vCPUs (Intel Xeon).", "Our DFT code, r²SCAN DFPT Γ-point phonons, permittivity and Born charges with their ground state (18 atoms, 45 k-points, further k-points of its own for the field's response): 35 s on 16 vCPUs (AMD EPYC).", "pydefect, finite-size charge corrections, 16 runs: 2 to 3 s each on 4 vCPUs (AMD EPYC), summing to 34 s.", "Its runs, timed or not, include those on the perfect crystal, and the semilocal search for the defect's structures."]}}